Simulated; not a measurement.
{"formula": "Pr2O2Te", "space_group": "I4/mmm", "property": "point defect", "of": {"defect": "N on Te's site"}, "method": {"name": "r²SCAN supercell at one k-point, searched from several starting structures in PBEsol, relaxed in VASP, given its energies by single points in our DFT code, corrected for its size, and set against HSE06's band edges", "program": "VASP 6.6.1 for the supercells' structures, with our DFT code for their energies, our DFT code for the band edges and the permittivity, and pydefect 0.10.1 for the correction", "known_error": "Twenty-four acceptors' levels were 0.26 eV from measured ones on average, and mostly too deep; formation energies were 0.5 eV off for Schottky and Frenkel pairs, nearly all in halides, and a like calculation of neutral oxygen vacancies was 0.8 eV off. All those tests but the oxygen vacancies' had VASP's energies for the supercells, and not our DFT code's. The cells weren't relaxed again in our DFT code, which would usually change the energies only slightly."}, "notes": ["Charges from +1 to −1 were calculated, in a supercell of 60 atoms whose images lie 11.6 Å apart. There, at one mean-value k-point, away from Γ, VASP relaxed eleven defect structures with PBEsol, and then, with r²SCAN, the best at each charge that the defect held. A relaxation stops, often at its first step in the second functional, once it is predicted to gain under 4 meV more in the first or 8 meV in the second, and that gain is counted. One that runs out of steps may have up to 50 meV left. The size correction (after Kumagai and Oba) uses a static permittivity of 14 to 23 by axis.", "The competing phases have Pr only as trivalent, so a real phase with another valence could raise the defect's least cost.", "A real Pr ion may take a hole itself, and turn tetravalent, so a state or level that has holes on other atoms may not be real.", "N₂ and O₂ are taken as no richer than at 1000 K and 1 bar, and all else is at 0 K.", "The remaining notes are on the crystal's structure and ground state.", "Pr is calculated as trivalent, with its 4f electrons held in the core, so their moment and levels are left out. Its PAW file is pslibrary's, regenerated with an added f projector that was set by agreement with VASP.", "Pr's filled 4f level can really lie above the anions' bands, and narrow the gap greatly.", "The gap in r²SCAN is usually too narrow, unless a real 4f level lies inside it.", "With spin–orbit coupling a gap in r²SCAN is usually too narrow, so it needn't be nearer the real one than the gap without.", "The ground state's values with spin–orbit coupling are our DFT code's without it, plus the changes that VASP finds in r²SCAN, since our DFT code can't add it with our PAW files that hold 4f electrons in the core."], "caution": "Some of these results are doubtful; see the notes after them.", "structure": {"cell": {"a": 4.097, "c": 13.063}, "sites": [["Pr", "4e", 0, 0, 0.3406], ["O", "4d", 0, 0.5, 0.25], ["Te", "2a", 0, 0, 0]], "relaxed_in": "r²SCAN", "starting_structure": "a measured one from the Crystallography Open Database"}, "values": {"host_band_gap_eV": 2.36, "stable_charges": null, "transition_levels": [{"charges": "+1/0", "above_valence_band_eV": null, "below_conduction_band_eV": null}, {"charges": "0/-1", "above_valence_band_eV": null, "below_conduction_band_eV": null}], "formation_energy_with_fermi_level_at_valence_band_top_eV": {"+1": null, "0": 2.75, "-1": 4.72}, "formation_energy_with_fermi_level_in_mid_gap_eV": null, "growth_for_these_energies": {"favours_the_defect": "most", "chemical_potentials_from_elements_at_0_K_eV": {"N": -1.03, "Te": -2.52}, "in_equilibrium_with": ["N₂ gas at 1000 K and 1 bar", "solid Pr₂O₃ from the Materials Project", "solid Pr₆ON₅ from Alexandria"]}, "unpaired_electrons": {"+1": null, "0": 1, "-1": 0}}, "ground_state": {"method": "r²SCAN", "program": "our DFT code", "energy_above_hull_meV_per_atom": 0, "magnetic_order_without_4f_moments": "none"}, "notes_on_the_results": {"notes": ["Aligned by the mean electrostatic potential, HSE06's valence-band top lies 0.27 eV below r²SCAN's, and its conduction-band bottom 0.03 eV above r²SCAN's, whose gap is 2.06 eV with the supercell's settings. These values leave out spin–orbit coupling, which narrows the ground state's gap by 0.12 eV. The 4f electrons of Pr are held in the core, so any band edge, level or trapping that they would bring is left out. Unless it is said below, a deep level stays put while those edges move, so its depth changes by that edge's shift.", "The formation energies and levels are from single points in our DFT code with r²SCAN, at the same k-point, on the structures that VASP relaxed: the perfect cell's and the defect's at charges of +1, 0 and −1, and also as the trapped electron distorts it. The elements' energies are our DFT code's too, as the chemical potentials are. The structures, the spins and the orbitals that decide which states count are VASP's. So are r²SCAN's own gap and band edges above. Our DFT code holds the 4f electrons of Pr in the core too, with an f projector that was set by agreement with VASP.", "At the level (+1/0) the electron is localised in an antibonding orbital around one N (one with 1 Te neighbour). Its energy is taken from the orbital that it fills, in the distorted cell with that orbital empty, since r²SCAN would spread it out, and moves with the conduction-band bottom from r²SCAN to HSE06. The level (0/−1) isn't settled, since if the localised electron comes out too deep, it comes out too near the conduction band.", "At a charge of −1, it has 4 Pr at 2.33 to 3.45 Å, 2 Te at 3.30 to 3.75 Å and 4 O at 3.46 to 3.72 Å, where Te had 8 Pr at 3.57 Å, 8 O at 3.86 Å and 4 Te at 4.10 Å (of which 4 Pr are now 4.09 to 4.75 Å away, 4 O are now 4.36 to 4.60 Å away and 2 Te are now 4.62 to 5.01 Å away), and lies 1.3 Å off the site. At a charge of +1, it has 1 Te at 2.14 Å, 4 Pr at 2.77 to 2.85 Å and 2 O at 3.28 Å, where Te had 8 Pr at 3.57 Å, 8 O at 3.86 Å and 4 Te at 4.10 Å (of which 4 Pr are now 5.12 to 5.17 Å away, 6 O are now 4.29 to 5.25 Å away and 3 Te are now 4.36 to 5.84 Å away), and lies 2.1 Å off the site. At a charge of 0 the defect has the localised electron. 44% of its orbital is on one N, with 37% in all on two Te, up to 6.5 Å away. The N's bond to Te, of 2.14 Å, lengthens by 0.50 Å.", "These further numbers aren't settled. The distortion that traps the electron costs 1.04 eV, so that its light would peak at 0.56 eV.", "These numbers aren't settled, and are only for information. Counted from the valence-band top, the runs put the level (0/−1) at 1.97 eV.", "The charge 0 came out stable by no more than this method's error, so it may not be stable at all. At a charge of +1 it has moved so far that it is really an interstitial beside a vacancy. Only the nearest neighbours are listed, so longer bonds may be left out.", "With two or more holes, this defect may have a lower structure than the search found, since the atoms around it can then bond or move in more ways than were tried. So the values that this is likeliest to change aren't given, and the others are for the structures that were found.", "The remaining notes are on the crystal's structure and ground state.", "The ground state's band edges weren't searched for again with spin–orbit coupling, so its gap with that may be too wide."]}, "run_times": {"this_property": ["Our DFT code, r²SCAN single point (5 atoms, 100 k-points): 9 s on 4 vCPUs (Intel Xeon).", "Our DFT code, HSE06 single point with band energies (5 atoms, 147 k-points, bands at 4 k-points): 44 s on 16 vCPUs (AMD EPYC).", "Our DFT code, r²SCAN single point with band energies (5 atoms, 147 k-points, bands at 4 k-points): 11 s on 4 vCPUs (Intel Xeon).", "Our DFT code, r²SCAN DFPT Γ-point phonons, permittivity and Born charges with their ground state (5 atoms, 147 k-points, 256-point k-mesh for the field's response in a reduced basis, 1,872-point k-mesh for the sum of the electric susceptibility): 3.2 min on 4 vCPUs (Intel Xeon).", "pydefect, finite-size charge corrections, 14 runs: 2 to 4 s each on 4 vCPUs, summing to 39 s.", "Our DFT code, r²SCAN single point, 5 runs (60 atoms, 1 k-point): from 37 s (charged cell) to 88 s (spin-polarised) on 16 vCPUs (Intel Xeon), summing to 4.7 min.", "Our DFT code, r²SCAN single point with band energies (5 atoms, 147 k-points, bands at 22 k-points): 14 s on 16 vCPUs (Intel Xeon).", "Its runs, timed or not, include those on the perfect crystal, and any on an element, but not those behind its hull of competing phases."]}}